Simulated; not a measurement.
{"material": "amorphous SiO₂/largely crystalline HfO₂ with an oxide layer of 50% Ga and 50% Gd", "family": "dipole layers between amorphous silica and largely crystalline hafnia", "design": {"dopant": "Ga", "codopant": "Gd", "share": 50}, "added_cations_1e14_per_cm2": {"Ga": 3.63, "Gd": 3.63}, "method": "Learned potentials made this structure. NEP89 quenched the two films, and PET-MAD relaxed them, and then, with every mass set to 25 u, melted the middle of the stack at 5000 K, held it at 3200 K for 4.5 ps, cooled it to 1400 K in 9 ps and then to 100 K, and relaxed it. r²SCAN in VASP at 420 eV (PAW, Γ point, dipole correction) then relaxed it for up to 12 steps, towards 0.12 eV/Å. Atoms tagged 0 stayed where the potentials put them, and those tagged 2 moved as one body. A threshold shift is the vacuum step of a blank, which is the same stack with a layer of HfO₂, less this stack's. The learned potential is poor for open 4f shells, so it melted Y in place of Gd, and only the DFT relaxation tells the two apart. There Gd is trivalent, with its 4f electrons held in the core, so their levels are left out of the gap. Our DFT code has no PAW file of Eu, Gd or Yb with 4f in the core, so VASP calculated these cells. The undoped ones are our DFT code's.", "check_against_measurements": "This method missed its check: for six elements, differences between mean shifts were 0.32 V off, where 0.25 was allowed and predicting no change gives 0.44. That supports a large change's direction, and not its size. The other quantities are unchecked. No measured shift was compared for Ga. Measured with Gd alone, in other stacks: about −0.35 V from a cap of unknown dose, though +0.11 V without the gate's silicon overlayer (Caraveo-Frescas et al., Applied Physics Letters, 2012).", "limits": "There is no silicon channel, gate metal or fixed charge, and the layer was put at the interface by hand. The potentials have no explicit long-range electrostatics. PET-MAD's energies favour large dipoles more than r²SCAN's do, so it probably exaggerates differences between layers. The slab's free faces can set its gap. The melt's height is fixed by an assumed volume for each oxide, which the added thickness mostly repeats.", "note": "This is one small glass. Its step scatters from glass to glass by 0.6 to 1.2 V, depending on the layer, so only the mean of many is a prediction. A state's shares are of its weight inside VASP's PAW spheres, and another division would give other shares.", "zero_of_the_shifts": "The blank only adds HfO₂ to HfO₂, which should shift nothing, yet its vacuum step lies 0.26 ± 0.05 V from that of the stack with no layer, for an unknown cause. So the zero of these shifts is unsure by about that much, and those from the blank were mostly more negative than the measured ones. This layer's mean shift is negative from the blank and positive from the stack with no layer, so the calculation doesn't show which way it moves a threshold.", "threshold_shift_of_all_cells_V": {"mean": -0.247, "standard_error": 0.072, "cells": 127, "mean_from_the_stack_with_no_layer": 0.017}, "r2SCAN": {"vacuum_step_hafnia_less_silica_eV": -2.645, "slab_gap_eV": 3.9, "highest_filled_state_shares": {"O": 0.96, "Si": 0.0, "Hf": 0.0, "Ga": 0.02, "Gd": 0.02}, "lowest_empty_state_shares": {"O": 0.15, "Si": 0.0, "Hf": 0.83, "Ga": 0.01, "Gd": 0.01}, "threshold_shift_V": 0.75, "largest_force_left_eV_per_angstrom": 0.104, "dopants": {"Ga": {"effective_coordination_number": 4.1, "oxygen_bond_angstrom": 1.862, "share_of_its_oxygens_on_Si": 0.64, "share_of_its_oxygens_on_Hf": 0.29}, "Gd": {"effective_coordination_number": 6.2, "oxygen_bond_angstrom": 2.322, "share_of_its_oxygens_on_Si": 0.46, "share_of_its_oxygens_on_Hf": 0.62}}, "Si_O_Si_bridges": 39, "oxygens_on_one_Si": 18, "O_O_bonds": 0}, "structure_from_the_learned_potentials": {"cell_angstrom": [10.5, 10.5, 29.0], "elements": "O O O O Si Si O Si Si Si Si O O Si O O O O Si O O O Si O O O Si Si O Si Si Si Si O O O O Si O O O Si O Si O O O O Si O O O O O O Si Si O Si O O O O O Si O O O O Si O O Hf O O O O O O O O O O O O O O Hf O Hf O Hf O O Hf O O O O O Hf Hf O Hf O O O O O Hf O Hf Hf Hf O Hf O Hf O Hf O O O O O O Hf Hf Hf O Hf O O O Hf Hf Hf O O O O Hf Hf O O Ga Ga Ga O O O Ga O O Gd O O O O O O Gd Gd Gd", "tags": "11100110101111110100100100100100010101110111101110000011010011101010010111211112112221122211221212112121222222211222121212121112221211212112111211111111111111111111", "positions_angstrom": [[1.214, 3.857, 11.028], [2.632, 8.005, 12.484], [10.339, 5.223, 12.924], [1.158, 9.436, 7.306], [10.282, 9.322, 8.113], [9.763, 6.726, 12.961], [1.947, 10.04, 13.9], [3.871, 9.848, 6.62], [0.514, 9.416, 13.75], [7.702, 5.45, 6.572], [4.246, 0.074, 9.489], [3.902, 7.02, 10.474], [1.338, 6.409, 10.59], [10.302, 4.285, 16.316], [10.24, 9.777, 12.355], [7.973, 9.173, 11.025], [6.388, 6.367, 6.373], [8.222, 7.548, 18.104], [8.786, 3.986, 8.965], [4.925, 8.612, 6.45], [10.217, 4.705, 9.14], [4.45, 1.598, 8.942], [5.206, 7.167, 7.134], [7.995, 1.197, 10.783], [5.641, 7.363, 8.698], [8.546, 9.056, 5.532], [2.655, 6.736, 11.452], [4.771, 2.083, 7.429], [7.656, 3.997, 5.838], [1.121, 4.968, 9.857], [1.164, 9.407, 5.694], [3.706, 4.853, 8.029], [9.131, 0.048, 5.936], [4.852, 4.936, 9.21], [3.899, 6.18, 7.093], [8.123, 3.703, 10.396], [9.299, 10.493, 7.565], [8.236, 2.604, 11.571], [6.257, 0.21, 12.438], [6.428, 6.285, 11.04], [9.624, 7.906, 7.652], [9.585, 8.957, 11.108], [3.046, 5.581, 12.55], [6.975, 10.442, 10.955], [3.46, 10.461, 10.858], [0.422, 7.996, 5.286], [9.677, 2.759, 12.296], [8.272, 6.917, 13.627], [5.283, 6.362, 9.923], [3.931, 3.467, 7.197], [6.352, 2.299, 7.296], [4.395, 0.877, 6.386], [0.125, 0.099, 5.229], [2.744, 9.601, 5.436], [5.623, 5.593, 13.736], [5.187, 5.335, 15.272], [9.46, 7.758, 6.016], [0.172, 7.73, 13.969], [7.792, 2.586, 6.643], [8.871, 6.288, 5.796], [2.638, 2.062, 16.031], [7.042, 2.685, 12.691], [1.31, 4.747, 15.797], [8.246, 1.367, 5.653], [6.538, 1.404, 13.576], [8.867, 2.793, 7.854], [5.099, 1.408, 14.334], [2.251, 5.004, 8.728], [7.91, 5.144, 8.178], [0.483, 3.751, 12.478], [3.472, 9.816, 8.208], [10.344, 9.344, 9.73], [9.703, 0.728, 19.639], [0.326, 9.408, 19.938], [1.378, 9.439, 23.768], [5.592, 6.039, 19.627], [3.02, 9.41, 20.089], [8.29, 2.395, 20.159], [5.579, 2.338, 20.02], [6.621, 5.941, 23.771], [3.098, 7.881, 17.931], [8.21, 4.111, 18.252], [1.693, 7.689, 21.952], [9.436, 9.444, 23.719], [9.433, 5.948, 23.726], [8.313, 5.936, 20.097], [3.136, 0.448, 18.021], [5.474, 0.691, 23.34], [4.223, 4.198, 21.758], [8.065, 5.944, 22.249], [6.376, 5.692, 16.276], [6.988, 5.764, 18.194], [4.223, 0.691, 21.753], [6.949, 4.193, 21.955], [9.651, 7.618, 19.63], [6.948, 0.692, 21.955], [0.264, 2.42, 19.796], [4.179, 5.951, 23.716], [7.689, 1.148, 14.686], [3.048, 4.204, 18.146], [5.477, 4.193, 23.343], [4.393, 0.692, 19.66], [6.947, 7.693, 21.958], [4.343, 4.2, 19.624], [1.696, 0.691, 21.951], [9.475, 0.693, 21.765], [9.435, 2.442, 23.72], [6.622, 9.443, 23.771], [1.694, 4.195, 21.946], [2.811, 9.44, 22.235], [4.18, 9.444, 23.708], [7.128, 9.404, 18.244], [9.081, 0.81, 16.017], [0.231, 0.691, 23.346], [9.474, 4.195, 21.766], [5.473, 7.692, 23.344], [9.807, 2.76, 15.975], [0.231, 4.192, 23.347], [9.387, 5.597, 16.174], [0.228, 7.69, 23.35], [7.974, 9.521, 16.429], [1.377, 5.938, 23.769], [5.579, 9.52, 19.694], [1.378, 2.445, 23.762], [5.286, 8.115, 13.143], [3.08, 2.377, 20.05], [6.956, 2.485, 18.612], [2.814, 5.942, 22.238], [8.063, 9.443, 22.247], [4.18, 2.443, 23.707], [9.668, 4.213, 19.676], [6.622, 2.442, 23.767], [5.738, 4.016, 18.145], [8.299, 9.469, 19.932], [8.065, 2.442, 22.246], [4.297, 1.003, 16.169], [2.812, 2.444, 22.233], [0.397, 0.474, 17.873], [4.195, 9.633, 15.634], [9.476, 7.69, 21.765], [3.111, 6.052, 20.043], [4.421, 7.722, 19.638], [1.653, 9.445, 18.456], [4.223, 7.691, 21.755], [5.836, 10.158, 9.856], [6.63, 6.849, 12.747], [4.363, 8.093, 16.515], [2.505, 3.596, 14.953], [0.39, 7.924, 17.754], [10.154, 9.902, 15.082], [0.316, 5.98, 19.706], [3.977, 6.842, 13.507], [4.268, 4.032, 15.35], [8.31, 0.944, 18.03], [1.786, 2.39, 18.146], [0.296, 4.156, 17.916], [5.695, 0.961, 17.73], [5.703, 7.914, 17.765], [9.697, 7.387, 11.492], [1.519, 3.134, 13.517], [4.033, 6.638, 15.432], [1.786, 5.931, 18.064], [3.831, 9.878, 12.847], [9.29, 7.764, 15.972]]}, "structure_after_r2SCAN": {"cell_angstrom": [10.5, 10.5, 29.0], "elements": "O O O O Si Si O Si Si Si Si O O Si O O O O Si O O O Si O O O Si Si O Si Si Si Si O O O O Si O O O Si O Si O O O O Si O O O O O O Si Si O Si O O O O O Si O O O O Si O O Hf O O O O O O O O O O O O O O Hf O Hf O Hf O O Hf O O O O O Hf Hf O Hf O O O O O Hf O Hf Hf Hf O Hf O Hf O Hf O O O O O O Hf Hf Hf O Hf O O O Hf Hf Hf O O O O Hf Hf O O Ga Ga Ga O O O Ga O O Gd O O O O O O Gd Gd Gd", "tags": "11100110101111110100100100100100010101110111101110000011010011101010010111211112112221122211221212112121222222211222121212121112221211212112111211111111111111111111", "positions_angstrom": [[1.118, 3.774, 10.963], [2.54, 7.875, 12.483], [10.231, 5.1, 12.853], [1.158, 9.436, 7.306], [10.282, 9.322, 8.113], [9.683, 6.606, 12.888], [1.786, 9.903, 13.962], [3.871, 9.848, 6.62], [0.357, 9.265, 13.768], [7.702, 5.45, 6.572], [4.202, 0.078, 9.479], [3.875, 7.014, 10.454], [1.274, 6.365, 10.558], [10.007, 4.017, 16.187], [10.122, 9.647, 12.363], [7.914, 9.094, 10.95], [6.388, 6.367, 6.373], [7.788, 7.306, 17.999], [8.786, 3.986, 8.965], [4.925, 8.612, 6.45], [10.202, 4.709, 9.096], [4.45, 1.598, 8.942], [5.206, 7.167, 7.134], [7.88, 1.134, 10.721], [5.641, 7.363, 8.698], [8.546, 9.056, 5.532], [2.611, 6.658, 11.388], [4.771, 2.083, 7.429], [7.656, 3.997, 5.838], [1.095, 4.924, 9.822], [1.164, 9.407, 5.694], [3.706, 4.853, 8.029], [9.131, 0.048, 5.936], [4.845, 4.923, 9.21], [3.899, 6.18, 7.093], [8.079, 3.662, 10.379], [9.299, 10.493, 7.565], [8.104, 2.525, 11.529], [6.192, 0.053, 12.395], [6.398, 6.241, 11.022], [9.624, 7.906, 7.652], [9.518, 8.864, 11.065], [3.002, 5.447, 12.419], [6.908, 10.35, 10.9], [3.39, 10.465, 10.839], [0.422, 7.996, 5.286], [9.547, 2.65, 12.254], [8.185, 6.796, 13.581], [5.263, 6.353, 9.902], [3.931, 3.467, 7.197], [6.352, 2.299, 7.296], [4.395, 0.877, 6.386], [0.125, 0.099, 5.229], [2.744, 9.601, 5.436], [5.515, 5.42, 13.687], [5.006, 5.108, 15.186], [9.46, 7.758, 6.016], [0.074, 7.57, 13.933], [7.792, 2.586, 6.643], [8.871, 6.288, 5.796], [2.381, 1.846, 15.908], [6.897, 2.544, 12.659], [1.06, 4.454, 15.79], [8.246, 1.367, 5.653], [6.374, 1.25, 13.531], [8.867, 2.793, 7.854], [4.898, 1.165, 14.261], [2.251, 5.004, 8.728], [7.91, 5.144, 8.178], [0.361, 3.629, 12.394], [3.472, 9.816, 8.208], [10.321, 9.31, 9.737], [9.207, 0.49, 19.522], [-0.173, 9.187, 19.811], [0.827, 9.196, 23.621], [5.071, 5.812, 19.579], [2.499, 9.166, 19.966], [7.768, 2.161, 20.04], [5.07, 2.094, 19.86], [6.069, 5.698, 23.623], [2.663, 7.672, 17.805], [7.757, 3.878, 18.127], [1.141, 7.446, 21.804], [8.884, 9.201, 23.571], [8.881, 5.705, 23.578], [7.792, 5.695, 19.976], [2.682, 0.169, 17.871], [4.922, 0.448, 23.192], [3.671, 3.956, 21.611], [7.513, 5.702, 22.101], [6.148, 5.5, 16.229], [6.527, 5.553, 18.195], [3.671, 0.449, 21.606], [6.397, 3.95, 21.808], [9.188, 7.394, 19.507], [6.396, 0.45, 21.807], [-0.252, 2.167, 19.644], [3.627, 5.708, 23.569], [7.467, 1.005, 14.692], [2.633, 3.953, 18.034], [4.925, 3.95, 23.195], [3.89, 0.457, 19.527], [6.395, 7.45, 21.81], [3.873, 3.964, 19.511], [1.144, 0.448, 21.804], [8.924, 0.45, 21.617], [8.883, 2.2, 23.572], [6.07, 9.2, 23.623], [1.142, 3.952, 21.798], [2.259, 9.198, 22.087], [3.628, 9.201, 23.56], [6.671, 9.145, 18.116], [8.814, 0.542, 16.021], [-0.321, 0.448, 23.198], [8.923, 3.952, 21.618], [4.921, 7.449, 23.196], [9.61, 2.452, 15.928], [-0.321, 3.949, 23.199], [9.123, 5.322, 15.964], [-0.323, 7.447, 23.202], [7.608, 9.299, 16.36], [0.826, 5.695, 23.622], [5.066, 9.29, 19.555], [0.826, 2.202, 23.615], [5.195, 7.978, 13.19], [2.56, 2.111, 19.916], [6.483, 2.262, 18.481], [2.262, 5.7, 22.09], [7.511, 9.2, 22.1], [3.629, 2.201, 23.56], [9.188, 3.964, 19.54], [6.07, 2.2, 23.619], [5.303, 3.837, 18.082], [7.788, 9.23, 19.812], [7.514, 2.2, 22.098], [3.966, 0.721, 16.031], [2.26, 2.201, 22.085], [-0.099, 0.207, 17.731], [3.958, 9.349, 15.552], [8.924, 7.447, 21.617], [2.593, 5.822, 19.92], [3.931, 7.494, 19.531], [1.178, 9.208, 18.329], [3.671, 7.448, 21.608], [5.759, 10.085, 9.822], [6.52, 6.727, 12.745], [3.972, 7.804, 16.434], [2.33, 3.417, 14.89], [-0.049, 7.686, 17.68], [9.891, 9.67, 15.058], [-0.207, 5.739, 19.606], [3.87, 6.694, 13.45], [4.114, 3.784, 15.254], [7.856, 0.734, 17.939], [1.318, 2.15, 17.938], [-0.15, 3.949, 17.833], [5.263, 0.717, 17.611], [5.284, 7.616, 17.727], [9.606, 7.284, 11.435], [1.383, 2.994, 13.431], [3.78, 6.348, 15.34], [1.327, 5.703, 17.948], [3.706, 9.767, 12.81], [8.883, 7.5, 15.812]]}, "run_times": ["melt and quench of 2 cells with the learned potential PET-MAD, 64 runs (164 atoms): 2,057 to 6,006 s each on 4 vCPUs (AMD EPYC, Intel Xeon).", "r²SCAN relaxation in VASP, 128 runs (164 atoms): 803 to 10,857 s each on 16 vCPUs (AMD EPYC, Intel Xeon).", "HSE06 single point in VASP, 4 runs (164 atoms): 1,574 to 2,315 s each on 16 vCPUs (AMD EPYC, Intel Xeon)."]}